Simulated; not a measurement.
{"material": "amorphous Ag₂₂In₇Se₇₁", "nominal_atomic_percent": {"Ag": 22.0, "In": 7.0, "Se": 71.0}, "how_its_cells_were_made": "The learned potential PET-MAD-S 1.6 cooled 6 melts of about 100 atoms (starting temperature 800 to 900 K) at 6.4 to 6.9 K/ps, under 1 GPa and with its pressure corrected to DFT's, to 45% of their starting temperature, and then to 300 K in a few ps. VASP, in r²SCAN+rVV10 without spin, then relaxed each glass's atoms and volume at 0 K. The melts were cooled under a load, which was chosen to bring six trial glasses near their measured densities. So fast a quench leaves more disorder than a real glass has, and the composition may really crystallise or unmix.", "cell": "Number 6 of 6. One cell's values scatter about the glass's.", "atoms_in_the_cell": {"Ag": 23, "In": 7, "Se": 73}, "structure": {"method": "A learned potential's quench, last relaxed in r²SCAN+rVV10 by our DFT code.", "cubic_cell_side_angstrom": 13.723, "positions_angstrom": {"Ag": [[3.79, 5.78, 8.33], [3.9, 8.22, 10.04], [4.76, 2.49, 11.15], [13.03, 11.93, 12.58], [1.77, 0.74, 2.95], [11.44, 1.72, 6.88], [0.78, 8.87, 2.66], [1.31, 0.63, 12.44], [7.53, 4.84, 10.2], [9.87, 8.14, 12.15], [9.27, 0.53, 5.2], [4.81, 10.06, 0.71], [2.11, 10.23, 8.84], [8.68, 9.02, 3.92], [12.95, 3.86, 10.8], [10.86, 9.93, 6.95], [9.7, 2.93, 12.87], [10.97, 10.71, 0.99], [4.85, 5.41, 11.69], [1.88, 12.65, 10.25], [11.31, 1.48, 10.57], [0.44, 5.43, 0.66], [6.69, 7.82, 0.58]], "In": [[8.16, 12.0, 2.83], [3.56, 12.9, 6.31], [7.27, 11.17, 9.78], [0.51, 7.63, 10.87], [7.55, 13.34, 12.97], [3.76, 9.15, 5.88], [0.66, 3.29, 5.19]], "Se": [[11.63, 5.42, 6.34], [13.66, 10.93, 10.06], [13.33, 9.54, 0.41], [9.28, 8.38, 1.4], [0.7, 11.03, 4.2], [12.8, 7.39, 6.33], [10.82, 11.96, 3.21], [4.61, 9.66, 3.44], [1.09, 12.67, 0.83], [6.64, 5.36, 13.46], [11.84, 7.74, 9.63], [1.87, 7.48, 8.49], [11.07, 5.53, 9.84], [4.18, 0.12, 10.08], [1.3, 0.2, 7.04], [2.34, 9.4, 11.88], [12.63, 11.58, 7.87], [2.02, 3.16, 1.56], [4.06, 2.05, 4.05], [2.32, 7.1, 1.45], [10.61, 10.63, 12.16], [7.55, 4.67, 3.17], [13.31, 1.01, 4.44], [5.43, 0.77, 5.53], [4.54, 0.29, 0.89], [1.17, 9.66, 6.13], [5.58, 3.91, 8.69], [5.95, 4.02, 1.56], [5.01, 6.89, 6.32], [9.11, 8.22, 7.85], [6.27, 7.32, 10.32], [4.61, 5.97, 4.13], [3.2, 3.65, 5.57], [8.78, 12.02, 6.36], [9.34, 12.36, 11.07], [13.14, 3.87, 7.44], [10.2, 2.82, 4.84], [12.6, 7.55, 13.18], [7.22, 11.1, 0.6], [5.4, 12.22, 11.34], [8.64, 4.83, 7.1], [0.32, 1.46, 10.22], [6.75, 3.59, 6.65], [1.92, 1.98, 8.52], [7.25, 13.15, 7.76], [10.5, 6.64, 2.48], [7.8, 1.21, 9.83], [0.78, 6.9, 4.54], [6.05, 7.68, 3.2], [3.61, 7.9, 13.4], [11.13, 13.31, 8.29], [1.3, 5.23, 11.79], [13.51, 5.07, 3.42], [4.37, 10.88, 7.75], [9.56, 2.56, 9.08], [7.12, 10.89, 4.94], [7.67, 0.84, 2.96], [8.72, 6.96, 5.9], [7.01, 9.39, 7.9], [3.27, 12.19, 13.69], [7.25, 2.15, 12.07], [11.68, 2.22, 3.11], [2.86, 12.06, 3.87], [3.38, 2.11, 13.59], [13.21, 1.87, 0.36], [9.54, 5.54, 11.71], [7.29, 8.9, 11.77], [9.58, 4.58, 1.84], [9.24, 0.89, 1.13], [11.6, 0.47, 12.9], [12.15, 3.9, 13.48], [11.29, 9.91, 4.38], [2.97, 4.32, 10.33]]}}, "density": {"method": "The volume that VASP's r²SCAN+rVV10 gave after the learned potential's quench.", "known_error": "It was about 4% under the measured density in 32 chalcogenide glasses and films.", "g_per_cm3": 5.81}, "thermal_conductivity": {"method": "Calculated by the harmonic theory of Allen and Feldman, in r²SCAN+rVV10 without spin, by our plane-wave PAW DFT code. That relaxed the cell's atoms again at its volume, to 0.003 eV/Å, and found its force constants by perturbation theory, at 420 eV and Γ. They were interpolated to 4×4×4 wavevectors. The long-ranged forces of the Born charges are left out in this cell, where the filled and empty levels at that k-point, which may be a defect's, lie within 0.5 eV, and the levels there are smeared by 0.05 eV. A mode's diffusivity sums its couplings to the others by the heat flux, and we gave that sum's delta function a Gaussian's standard deviation of 0.33 meV, which is four spacings of the lower half of the modes. The modes have Bose–Einstein statistics, and the structure is frozen at every temperature. Anharmonicity, the long free paths of sound waves, any electrons' heat and a film's interfaces are left out.", "known_error": "It usually reads low, and it failed its check on changes. For about 35 chalcogenide glasses and films at room temperature, it gave a median of about 0.75 of the measured value, and 0.6 to 1.15 for eight in ten. Most bulk selenides read about 0.7, as did Ge₂Sb₂Te₅, the best-measured film, while one laboratory's films and two Te-rich glasses mostly read high. It followed the changes among bulk Ge–Ga–Se glasses, but among like tellurides it did worse than assuming none. Other temperatures are unchecked, and many such glasses soften or crystallise below 600 K.", "at_300_k_w_per_m_k": 0.196, "along_x_y_and_z_at_300_k_w_per_m_k": [0.188, 0.209, 0.19], "by_temperature_w_per_m_k": {"100 K": 0.18, "150 K": 0.19, "200 K": 0.193, "250 K": 0.195, "300 K": 0.196, "400 K": 0.197, "500 K": 0.197, "600 K": 0.198}}, "run_times": ["r²SCAN+rVV10 relaxation, perturbation theory and Allen–Feldman sums in our DFT code (103 atoms): 3,685 s on 16 vCPUs (AMD EPYC)."]}